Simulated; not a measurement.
{"formula": "SnP2O7", "space_group": "P2_1/c", "property": "refractive index and optical absorption", "method": {"name": "r²SCAN by independent particles, moved to HSE06's gap, without excitons, local fields, phonons or spin–orbit coupling", "program": "dft", "known_error": "In our tests on 54 crystals with direct gaps over 1.2 eV, it missed the refractive index measured below the gap by 3% on average, while Abbe numbers were about a quarter too high, and absorption near the edge was often only half the measured."}, "notes": ["The onsets share the error of HSE06's gap. In our tests on 19 crystals other than halides to which it gave over 6 eV, HSE06 missed the measured gap, mostly an edge of absorption, by 0.65 eV on average, and was usually too narrow.", "The remaining notes are on the crystal's structure and ground state.", "The gap in r²SCAN is typically 20 to 30% too narrow, by our tests."], "structure": {"cell": {"a": 8.698, "b": 5.074, "c": 13.637, "beta": 114.6}, "sites": [["Sn", "4e", 0.2359, 0.2458, 0.4773], ["P", "4e", 0.1803, 0.742, 0.1196], ["P", "4e", 0.34, 0.7465, 0.3628], ["O", "4e", 0.011, 0.6676, 0.6149], ["O", "4e", 0.1747, 0.0452, 0.586], ["O", "4e", 0.2157, 0.57, 0.8808], ["O", "4e", 0.2538, 0.5848, 0.5598], ["O", "4e", 0.3082, 0.0418, 0.8776], ["O", "4e", 0.3135, 0.7288, 0.7409], ["O", "4e", 0.4797, 0.1645, 0.5752]], "relaxed_in": "r²SCAN", "starting_structure": "a calculated one from the Materials Project"}, "values": {"refractive_index_at_long_wavelengths": 1.59, "electronic_permittivity": 2.51, "refractive_index_at_589_nm": 1.6, "refractive_index_at_589_nm_by_polarisation": {"at 39° from c": 1.59, "at 14° from a": 1.6, "along b": 1.6}, "birefringence_at_long_wavelengths": 0.011, "birefringence_at_589_nm": 0.011, "abbe_number": 71, "onset_of_direct_absorption_at_1_per_μm_eV": 6.95, "onset_above_band_gap_eV": 0.7, "onset_of_direct_absorption_at_10_per_μm_eV": 7.34, "direct_absorption_at_589_nm_per_μm": 0, "efficiency_of_an_ideal_solar_cell_0.5_μm_thick_by_direct_absorption_percent": 0.0}, "ground_state": {"method": "r²SCAN", "program": "dft", "energy_above_hull_meV_per_atom": 0, "magnetic_order": "none"}, "notes_on_the_results": {"notes": ["Every transition is moved up by 1.20 eV, which makes the least direct gap 6.30 eV, as in HSE06. The band gap in HSE06 is 6.25 eV, and without phonons nothing is absorbed between the two.", "The transition across r²SCAN's least direct gap, at Γ, is forbidden or nearly so: its Kane energy 2|p|²/m is under 0.01 eV. The first transition at that point whose mean Kane energy is 1 eV or more lies 1.35 eV higher.", "Direct absorption that is under 1 per μm, but can still matter in a thick piece, begins at the least direct gap of 6.30 eV.", "Some polarisation reaches 1 per μm at 6.90 eV, and at 7.01 eV all of them do, a spread of 0.11 eV. The first polarisation lies at 39° from c and the last at 26° from a, 78° apart.", "Up to 13 eV, the mean ε₂, smoothed by 0.1 eV, has peaks of 1.6 at 7.7 eV and 3.8 at 11.7 eV."]}, "run_times": {"this_property": ["HSE06 single point with band energies (40 atoms, 12 k-points, bands at 6 k-points): 28 s on 16 vCPUs (Intel Xeon).", "r²SCAN single point with independent-particle optics (40 atoms, 36 k-points, 18-point k-mesh for the optics, 250 bands, k·p interpolation between the k-points): 30 s on 16 vCPUs (AMD EPYC).", "r²SCAN single point with independent-particle optics (40 atoms, 36 k-points, 1 k-point for the optics, 75 empty bands): 18 s on 16 vCPUs (AMD EPYC).", "Together these used 20 vCPU-minutes."]}}